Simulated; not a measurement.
{"formula": "La2ScAu3Al4", "space_group": "P-4m2", "property": "orbital make-up of the electronic states", "method": {"name": "r²SCAN, with Löwdin's projections of the states", "program": "our DFT code", "known_error": "In our tests on 61 crystals, our DFT code and VASP agreed within 0.05 eV on a centre and 1 point on a share nine times in ten, but another choice of orbitals often changes a share by 10 to 60% of itself, and typically moves a centre by 0.1 eV, or by 0.3 for an early metal's d and 0.7 for a metal's p."}, "notes": ["Our DFT code projects the states on free atoms' orbitals, made orthogonal by Löwdin's method, and our own script averages over energy, so counts and shares are approximate.", "A shell's centre is the mean energy of the middle 80% of its filled states, over all its element's atoms, and its marks are the means around their 10% and 90% points. Its count includes its share of the bonds, so a formally empty shell has one too.", "Energies are from the Fermi level, and states are counted down to −12 eV, or −17 for La 5d, Sc 3d and Al 3p. A shell may have gaps between its marks, so its centre is a mean and needn't be a level. Weight in a distant band can pull a mark far out, and the centre too.", "Densities of states are of both spins, and are converged to about 5%, except beside narrow peaks and in dips. Those at the Fermi level are averaged over about 0.1 eV, so beside a steep edge they take in its tail.", "The rest of the states lies in shells that aren't named, such as most elements' outer s, or in no orbital, as between the atoms. Most metals' empty p shells aren't projected on, so their neighbours' counts and shares take in part of that weight.", "The d shells of La and Sc are wide enough to take in part of the neighbours' states, so their weight in the filled states and at the Fermi level can be too high.", "The f shell of La is empty in the free atom, so its count is mixed in from other states, and its weight in the filled states and at the Fermi level depends much on the projection.", "These states are calculated without spin–orbit coupling, which would split Au 5d."], "structure": {"cell": {"a": 4.357, "c": 11.41}, "sites": [["La", "2g", 0, 0.5, 0.2597], ["Sc", "1a", 0, 0, 0], ["Au", "1b", 0.5, 0.5, 0], ["Au", "2g", 0, 0.5, 0.624], ["Al", "1c", 0.5, 0.5, 0.5], ["Al", "1d", 0, 0, 0.5], ["Al", "2g", 0, 0.5, 0.8472]], "relaxed_in": "r²SCAN", "starting_structure": "a calculated one from the Alexandria database"}, "values": {"filled_shells": {"La 5d": {"electrons_per_atom": 2.2, "centre_eV": -2.02, "lower_mark_eV": -6.1, "upper_mark_eV": -0.2}, "La 4f": {"electrons_per_atom": 0.1, "centre_eV": -1.54, "lower_mark_eV": -5.4, "upper_mark_eV": -0.1}, "Sc 3d": {"electrons_per_atom": 1.8, "centre_eV": -1.41, "lower_mark_eV": -5.1, "upper_mark_eV": -0.2}, "Au 5d": {"electrons_per_atom": 9.5, "centre_eV": -5.29, "lower_mark_eV": -6.2, "upper_mark_eV": -4.2}, "Al 3p": {"electrons_per_atom": 2.4, "centre_eV": -2.49, "lower_mark_eV": -6.5, "upper_mark_eV": -0.4}}, "states_at_the_fermi_level_per_eV_per_atom": 0.65, "mean_states_per_eV_per_atom_in_ranges_from_the_fermi_level": {"−1.5 to 0 eV": 0.67, "−0.3 to 0 eV": 0.69, "0 to 0.3 eV": 0.52, "0 to 1.5 eV": 0.53}, "shares_at_the_fermi_level_percent": {"Al 3p": 37, "La 5d": 26, "Sc 3d": 18, "Au 5d": 5, "La 4f": 3, "the rest": 11}, "states_at_the_fermi_level_per_eV_per_atom_of_its_element": {"La 5d": 0.86, "La 4f": 0.11, "Sc 3d": 1.18, "Au 5d": 0.11, "Al 3p": 0.6}}, "ground_state": {"method": "r²SCAN", "program": "our DFT code", "energy_above_hull_meV_per_atom": 67, "magnetic_order": "none"}, "notes_on_the_results": {"notes": ["Within 1.5 eV of the Fermi level the density of states, per eV and atom and averaged over about 0.1 eV, is highest (0.86) at −0.65 eV. It stays above half of that from −1.43 to +0.38 eV. Within 1.5 eV of the Fermi level it is lowest (0.21) at the upper end of that range."]}, "run_times": {"this_property": ["Our DFT code, r²SCAN single point with density of states (10 atoms, 192 k-points, 1,350-point k-mesh for the density of states): 24 s on 16 vCPUs (AMD EPYC)."]}}